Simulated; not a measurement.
{"film": "amorphous InGaZnO₄ of low density (5.24 g/cm³)", "defect": "one added H", "method": "Plane-wave PAW DFT in VASP 6.6.1, with the potentials In_d, Ga_d_GW, Zn, O and H, at 450 eV, in a periodic amorphous cell of about 72 metal atoms, made self-consistent at the one k-point (¼, ¼, ¼). Each run begins with a rough one in PBEsol, which in a charged cell gives a BRMIX warning, as it starts from neutral atoms. Every run is a single point at a structure that r²SCAN relaxed in our DFT code, in a cell that a learned potential had quenched. A defect's structure is a minimum from a search about one site. It needn't be the lowest there, nor its charge the stable one. The cell has one defect for about 100 O, and a uniform background cancels any charge. Its O are matched to the perfect film's by the least movement, which also names any vacant site, and a distance from the defect is from the nearest of that site and its H. r²SCAN and LAK are meta-GGAs, and HSE06 is a screened hybrid. A quadrupole coupling, as NMR sees it, is C_Q = eQV_zz/h, where V_zz is the largest principal value in size of the electric field gradient at the nucleus, with the atoms at rest and no spin. η is that tensor's asymmetry, from 0 to 1, and near 1 the sign of C_Q means little. Q is 2.85783 for ²H, −25.58 for ¹⁷O, 772 for ¹¹⁵In, 107 for ⁷¹Ga and 122 for ⁶⁷Zn, in mb (Pyykkö, Mol. Phys. 116, 1328, 2018), the last good to 8%. The cores are frozen, so their polarisation is left out. The atoms described are any H, any hydroxyl's O, the nearest metal to any H on metal and, where electrons are trapped, the nearby metal or pair of metals whose spheres gain most s electrons in r²SCAN. Beside an H, those must also match the metals that hold the electrons in our DFT code. If that leaves no O or no metal, the most changed one is added, which is that within 4 Å whose 1s level the defect moves most, up or down. In, Ga and Zn count as bonded to O within 2.65, 2.35 and 2.5 Å, and to H within 2.45, 2.2 and 2.25, and H to O within 1.3.", "film's_making": "The film is modelled by 8 cubic, periodic and stoichiometric cells of 168 atoms, with no surface and no hydrogen of their own. A learned potential cooled each from a melt, at 10 K/ps from 1,900 to 700 K, in a swollen box that it then released, which left it less dense, with wider voids. r²SCAN relaxed the cells to zero pressure, though a cube keeps a shear stress of about 1 GPa, and aged them: it put a vacancy (neutral, and +2) or a proton at each O, or a hydride beside each metal atom, relaxed, undid that and relaxed again, and kept any form that was over 0.04 eV lower with no O–O or metal–metal bond. A wider search can still find lower ones. A sputtered or ALD film isn't made so, and its structure may differ.", "known_errors": "Against PySCF's r²SCAN with all electrons in 11 small molecules, the gradients at In, Ga and Zn were on average 10 to 12% too small with the usual potentials, and 2 to 4% with semicore ones, which free the next s and p shells. With either they were about 4% too small at O, and 3% too large at H. In four cells of amorphous InGaZnO₄, semicore potentials raised In's by 10%, Ga's by 9% and Zn's by 4%. No value here is corrected for that. In five defects' cells with the usual potentials, a cutoff of 600 eV or four k-points moved an element's in r²SCAN by under 1% on average. No larger cell was tried, and no second code has repeated a film.", "lab_check": "Against seven measured couplings of Zn, Ga and O in crystalline oxides and hydroxides, r²SCAN's median miss was 20%, which misses our bar of 15%, LAK's 20% and HSE06's 18%. r²SCAN's were 20 to 26% too small at three Ga, 43% at the one Zn, and up to 17% too large at three O. With semicore potentials, which we tried afterwards, its median miss was 18%. We found none at In or H, or in a film.", "series": "Quadrupole couplings: added H atoms in amorphous InGaZnO₄ of low density (5.24 g/cm³)", "cell": {"name": "cell 4, site 95", "atoms_with_no_defect": "In24 Ga24 Zn24 O96", "side_Å": 13.5, "film's_density_g/cm³": 5.24}, "charge": "+1", "hydrogen_is": "a hydroxyl", "atoms_within_4_Å_of_the_defect_or_described_below,_by_their_numbers_in_this_cell,_xyz_in_Å": "H 168: 0.00 0.00 0.00; O 105: -0.26 -0.44 -0.82; O 117: -0.11 1.53 1.83; O 123: 1.15 -1.17 1.88; In 20: -2.03 0.35 -1.65; Zn 56: -0.39 -0.25 2.67; Zn 70: -0.43 -2.62 -0.64; Zn 67: 1.31 -0.73 -2.29; O 73: -2.45 1.88 -0.14; O 165: -2.01 -1.19 2.14; O 91: 2.79 1.24 0.88; Ga 26: -1.45 2.66 1.26; Ga 45: 2.83 -0.43 1.72; Zn 53: 1.56 2.39 1.76; O 95: 3.03 -0.28 -1.68; O 126: 0.62 -2.56 -2.32; O 139: -2.32 -2.78 -0.34; O 94: 0.65 -3.62 0.60; Ga 29: 3.43 1.35 -0.83; In 17: -3.57 -1.31 0.73; O 87: 1.20 0.61 -3.67; Ga 30: 1.15 -2.99 2.24", "nuclei": [{"nucleus": "²H of atom 168", "is": "a hydroxyl's H", "neighbours_(and_how_many_O_each_metal_has)": "nearest O at 0.973 and 2.39 Å; its O has In at 2.11 Å (5 O), Zn at 2.17 Å (4 O), Zn at 2.19 Å (4 O)", "C_Q_MHz": {"r²SCAN": 0.279, "LAK": 0.28, "HSE06": 0.28}, "η": {"r²SCAN": 0.03, "LAK": 0.03, "HSE06": 0.03}}, {"nucleus": "¹⁷O of atom 105", "is": "a hydroxyl's O", "neighbours_(and_how_many_O_each_metal_has)": "In at 2.11 Å (5 O), Zn at 2.17 Å (4 O), Zn at 2.19 Å (4 O); H at 0.973 Å", "from_the_defect_Å": 0.97, "in_the_perfect_film": "In at 2.05 Å (5 O), Zn at 2.06 Å (4 O), Zn at 2.06 Å (4 O), Zn at 2.09 Å (4 O)", "moved_from_there_Å": 0.18, "in_the_perfect_film_in_r²SCAN": {"C_Q_MHz": 2.86, "η": 0.99}, "C_Q_MHz": {"r²SCAN": -5.81, "LAK": -5.98, "HSE06": -5.89}, "η": {"r²SCAN": 0.64, "LAK": 0.56, "HSE06": 0.67}}, {"nucleus": "⁶⁷Zn of atom 56", "is": "the most changed metal within 4 Å", "neighbours": "O at 1.94, 1.96, 1.99 and 2.12 Å; nearest metal Zn at 3.07 Å", "from_the_defect_Å": 2.71, "in_the_perfect_film": "O at 1.94, 1.95, 1.95 and 2.06 Å; nearest metal Zn at 3.14 Å", "moved_from_there_Å": 1.34, "in_the_perfect_film_in_r²SCAN": {"C_Q_MHz": 12.0, "η": 0.56}, "C_Q_MHz": {"r²SCAN": 13.0, "LAK": 13.3, "HSE06": 13.3}, "η": {"r²SCAN": 0.71, "LAK": 0.71, "HSE06": 0.71}}], "other_atoms_within_4_Å": {"columns": "the atom (and its neighbours), its distance from the defect in Å, C_Q in MHz in the perfect film in r²SCAN, the same here in r²SCAN, LAK and HSE06, and η here in r²SCAN", "rows": ["O 117 (GaZn2) 2.39 5.08 5.23 4.81 5.37 0.09", "O 123 (Ga2Zn) 2.50 5.66 4.61 4.32 4.78 0.63", "In 20 (5 O) 2.64 -269 212 209 223 0.79", "Zn 70 (4 O) 2.73 22.9 32.3 33.0 32.7 0.29", "Zn 67 (4 O) 2.74 17.4 29.9 30.5 30.7 0.39", "O 73 (InGa2) 3.09 5.36 5.39 4.94 5.65 0.39", "O 165 (In2Zn2, was In2Zn) 3.17 3.45 -2.71 -2.48 -2.85 0.25", "O 91 (Ga2Zn) 3.17 4.68 4.81 4.44 5.03 0.34", "Ga 26 (4 O) 3.28 -8.3 7.8 7.8 8.3 0.92", "Ga 45 (4 O) 3.34 14.6 13.7 13.8 14.2 0.85", "Zn 53 (3 O) 3.35 54.9 52.6 53.3 53.2 0.20", "O 95 (InGaZn) 3.47 4.36 4.27 3.96 4.48 0.24", "O 126 (GaZn3) 3.51 1.61 1.62 1.38 1.71 0.34", "O 139 (In2Zn) 3.63 4.47 5.31 4.89 5.56 0.55", "O 94 (Ga2Zn) 3.72 5.36 5.37 4.95 5.60 0.31", "Ga 29 (4 O) 3.78 11.7 13.5 13.7 13.9 0.47", "In 17 (5 O) 3.87 -229 -235 -232 -251 0.73", "O 87 (InGaZn) 3.91 4.27 3.71 3.35 3.90 0.36", "Ga 30 (4 O) 3.91 13.9 13.7 13.7 14.1 0.79"]}, "run_times": ["r²SCAN ground state, with core levels and field gradients, in VASP, 2 runs (168 to 169 atoms): 653 to 655 s each on 16 vCPUs (AMD EPYC, Intel Xeon).", "LAK ground state, with core levels and field gradients, in VASP (169 atoms): 1,372 s on 16 vCPUs (Intel Xeon).", "HSE06 ground state, with core levels and field gradients, in VASP (169 atoms): 3,300 s on 16 vCPUs (AMD EPYC)."]}